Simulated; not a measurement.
{"formula": "Ti8ON4", "space_group": "P-4m2", "property": "shifts of the vibrations at Γ with pressure", "method": {"name": "harmonic modes at Γ, from force constants by perturbation theory in r²SCAN, in cells with 2% less and more volume, with the shape and atoms relaxed", "program": "The DFT code, with our own scripts for the modes and their slopes", "known_error": "In our only test on a metal, Sb, the slope was nearly twice the measured one, while in 14 insulators without moments, half of 62 measured slopes, all under 10 cm⁻¹ per GPa, were met within 0.4."}, "notes": ["A Grüneisen parameter is −d ln ν/d ln V, and a slope is that times the frequency over the bulk modulus, both at zero pressure and 0 K.", "In our tests, two codes' Grüneisen parameters differed by up to 0.15 for lines above 170 cm⁻¹, and mostly by up to 0.4 for those from 90 to 150, and none under 90 was compared. For a line near 90 cm⁻¹ that pressure softens fast, they were −5.9 and −4.4.", "In our tests on 20 non-magnetic metals in r²SCAN, 1.5 times the k-points along each axis changed the highest line's Grüneisen parameter by 3% or less in 18, and by 10 and 14% in the other two.", "The k-points can move a metal's low modes far: in our tests a denser mesh raised one by half in one metal, and made a large imaginary one real in another."], "caution": "Some of these results are doubtful; see the notes after them.", "values": {"highest_mode_slope_cm-1_per_GPa": 3.2, "highest_mode_gruneisen_parameter": 1.04, "least_gruneisen_parameter_of_modes_from_50_cm-1": 0.68, "modes": [{"frequency_cm-1": 163, "symmetry": "E", "allowed_in": "Raman and infrared", "gruneisen_parameter": 1.1, "slope_cm-1_per_GPa": 0.9, "kinetic_energy_and_motion": "Ti 92%"}, {"frequency_cm-1": 180, "symmetry": "E", "allowed_in": "Raman and infrared", "gruneisen_parameter": 1.19, "slope_cm-1_per_GPa": 1.0, "kinetic_energy_and_motion": "Ti 95%"}, {"frequency_cm-1": 204, "symmetry": "E", "allowed_in": "Raman and infrared", "gruneisen_parameter": 0.68, "slope_cm-1_per_GPa": 0.7, "kinetic_energy_and_motion": "Ti 76%"}, {"frequency_cm-1": 227, "symmetry": "A1", "allowed_in": "Raman", "gruneisen_parameter": 2.42, "slope_cm-1_per_GPa": 2.6, "kinetic_energy_and_motion": "Ti 98%"}, {"frequency_cm-1": 231, "symmetry": "E", "allowed_in": "Raman and infrared", "gruneisen_parameter": 1.2, "slope_cm-1_per_GPa": 1.3, "kinetic_energy_and_motion": "Ti 96%"}, {"frequency_cm-1": 239, "symmetry": "B2", "allowed_in": "Raman and infrared", "gruneisen_parameter": 1.39, "slope_cm-1_per_GPa": 1.6, "kinetic_energy_and_motion": "Ti 97%"}, {"frequency_cm-1": 256, "symmetry": "E", "allowed_in": "Raman and infrared", "gruneisen_parameter": 0.93, "slope_cm-1_per_GPa": 1.1, "kinetic_energy_and_motion": "Ti 90%"}, {"frequency_cm-1": 273, "symmetry": "A1", "allowed_in": "Raman", "gruneisen_parameter": 1.64, "slope_cm-1_per_GPa": 2.1, "kinetic_energy_and_motion": "Ti 97%"}, {"frequency_cm-1": 276, "symmetry": "B2", "allowed_in": "Raman and infrared", "gruneisen_parameter": 1.05, "slope_cm-1_per_GPa": 1.4, "kinetic_energy_and_motion": "Ti 92%"}, {"frequency_cm-1": 288, "symmetry": "E", "allowed_in": "Raman and infrared", "gruneisen_parameter": 0.84, "slope_cm-1_per_GPa": 1.1, "kinetic_energy_and_motion": "Ti 88%"}, {"frequency_cm-1": 296, "symmetry": "E", "allowed_in": "Raman and infrared", "gruneisen_parameter": 0.97, "slope_cm-1_per_GPa": 1.4, "kinetic_energy_and_motion": "Ti 89%"}, {"frequency_cm-1": 301, "symmetry": "A1", "allowed_in": "Raman", "gruneisen_parameter": 0.7, "slope_cm-1_per_GPa": 1.0, "kinetic_energy_and_motion": "Ti 97%"}, {"frequency_cm-1": 306, "symmetry": "B2", "allowed_in": "Raman and infrared", "gruneisen_parameter": 0.83, "slope_cm-1_per_GPa": 1.2, "kinetic_energy_and_motion": "Ti 94%"}, {"frequency_cm-1": 311, "symmetry": "A1", "allowed_in": "Raman", "gruneisen_parameter": 0.96, "slope_cm-1_per_GPa": 1.4, "kinetic_energy_and_motion": "Ti 100%"}, {"frequency_cm-1": 476, "symmetry": "B2", "allowed_in": "Raman and infrared", "gruneisen_parameter": 2.06, "slope_cm-1_per_GPa": 4.6, "kinetic_energy_and_motion": "N 90%; stretches Ti–N"}, {"frequency_cm-1": 479, "symmetry": "E", "allowed_in": "Raman and infrared", "gruneisen_parameter": 2.33, "slope_cm-1_per_GPa": 5.3, "kinetic_energy_and_motion": "O 77%, Ti 23%; stretches Ti–O"}, {"frequency_cm-1": 497, "symmetry": "B2", "allowed_in": "Raman and infrared", "gruneisen_parameter": 2.57, "slope_cm-1_per_GPa": 6.0, "kinetic_energy_and_motion": "O 90%; stretches Ti–O"}, {"frequency_cm-1": 543, "symmetry": "E", "allowed_in": "Raman and infrared", "gruneisen_parameter": 1.81, "slope_cm-1_per_GPa": 4.7, "kinetic_energy_and_motion": "N 87%; stretches Ti–N"}, {"frequency_cm-1": 545, "symmetry": "B2", "allowed_in": "Raman and infrared", "gruneisen_parameter": 1.14, "slope_cm-1_per_GPa": 3.0, "kinetic_energy_and_motion": "N 93%; stretches Ti–N"}, {"frequency_cm-1": 574, "symmetry": "E", "allowed_in": "Raman and infrared", "gruneisen_parameter": 1.62, "slope_cm-1_per_GPa": 4.4, "kinetic_energy_and_motion": "N 86%; stretches Ti–N"}, {"frequency_cm-1": 582, "symmetry": "E", "allowed_in": "Raman and infrared", "gruneisen_parameter": 1.53, "slope_cm-1_per_GPa": 4.2, "kinetic_energy_and_motion": "N 80%, Ti 20%; stretches Ti–N"}, {"frequency_cm-1": 596, "symmetry": "E", "allowed_in": "Raman and infrared", "gruneisen_parameter": 1.51, "slope_cm-1_per_GPa": 4.3, "kinetic_energy_and_motion": "N 79%, Ti 21%; stretches Ti–N"}, {"frequency_cm-1": 648, "symmetry": "B2", "allowed_in": "Raman and infrared", "gruneisen_parameter": 1.06, "slope_cm-1_per_GPa": 3.3, "kinetic_energy_and_motion": "N 90%; stretches Ti–N"}, {"frequency_cm-1": 658, "symmetry": "A1", "allowed_in": "Raman", "gruneisen_parameter": 1.04, "slope_cm-1_per_GPa": 3.2, "kinetic_energy_and_motion": "N 92%; stretches Ti–N"}], "bulk_modulus_GPa": 211, "percent_change_of_axes_for_1_percent_of_volume": {"a": 0.29, "c": 0.41}}, "structure": {"cell": {"a": 4.19, "c": 8.52}, "sites": [["Ti", "2e", 0, 0, 0.2495], ["Ti", "2f", 0.5, 0.5, 0.2566], ["Ti", "2g", 0, 0.5, 0.0122], ["Ti", "2g", 0, 0.5, 0.484], ["O", "1a", 0, 0, 0], ["N", "1c", 0.5, 0.5, 0.5], ["N", "1d", 0, 0, 0.5], ["N", "2g", 0, 0.5, 0.2497]], "relaxed_in": "r²SCAN", "starting_structure": "a calculated one, made by putting other elements into a structure from the Materials Project or the Crystallography Open Database and relaxing it with the learned potential PET-OMat"}, "ground_state": {"method": "r²SCAN", "program": "dft", "energy_above_hull_meV_per_atom": 53, "magnetic_order": "none"}, "notes_on_the_results": {"notes": ["If it's really a metal, free electrons largely hide the infrared lines.", "A separate calculation of its harmonic spectrum, by frozen waves, found no imaginary mode at its own wavevectors."]}, "run_times": {"this_property": ["r²SCAN relaxation in a fixed cell, 7 runs (13 atoms, 576 k-points): from 21 s (3 steps) to 46 s (4 steps) on 16 vCPUs (Intel Xeon), summing to 3.6 min.", "r²SCAN DFPT Γ-point phonons with their ground state, 3 runs (13 atoms, 576 k-points): 26 to 44 min each on 16 vCPUs (Intel Xeon), summing to 1.7 h.", "Together these used 28 vCPU-hours."]}}